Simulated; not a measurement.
{"formula": "Sr2HfRuO6", "space_group": "Fm-3m", "property": "optical response and colour of a metal", "method": {"name": "r²SCAN", "program": "dft", "known_error": "In our tests on 21 metals, its reflectance near 633 nm missed the measured one by 4 percentage points in the median, but by 19 to 28 in copper, TiN and AuAl₂, and in an earlier test by 38 in VN."}, "notes": ["The spectrum is that of independent particles, without local fields or spin–orbit coupling. The free electrons' damping isn't calculated, but taken as 0.1 eV. The transitions between bands are smeared by 0.1 eV, and their lifetimes, which would smooth peaks and dips, are left out.", "A reflectance is a flat surface's at normal incidence, and the colour is that of its mirror reflection in daylight. They and ε are means over polarisations. The film is free-standing and has that mean ε, and the sunlight is AM1.5G. The sphere is far smaller than the wavelength, and a value for a range is a mean over photon energy.", "These are the figures of the magnetic order that is given, and can change much with that order. The plasma energy and colour can be far off if the moments are false.", "The lowest plasmon is taken as the first energy at which ε₁ rises through zero with an ε₂ under 2, or under 5 if that zero is sharp. The strongest peak of energy loss can lie far higher.", "The remaining notes are on the crystal's structure and ground state.", "Without a U, r²SCAN can turn an insulating oxide or halide with moments into a metal.", "The magnetic orders were compared without spin–orbit coupling, which is strong on Ru, and can change which is lowest.", "r²SCAN can give a metal moments that are too large, or that the real one lacks, and can choose the wrong order."], "caution": "The crystal's structure or ground state is in some doubt; see the notes after the results.", "structure": {"cell": {"a": 8.035}, "sites": [["Sr", "8c", 0.25, 0.25, 0.25], ["Hf", "4a", 0, 0, 0], ["Ru", "4b", 0.5, 0.5, 0.5], ["O", "24e", 0.2546, 0, 0]], "relaxed_in": "r²SCAN", "starting_structure": "a calculated one from the Alexandria database"}, "values": {"unscreened_plasma_energy_of_free_electrons_eV": 2.34, "lowest_plasmon_eV": 1.11, "interband_onset_eV": null, "width_of_clear_window_above_plasmon_eV": 1.85, "reflectance_percent": {"450 nm": 17, "550 nm": 13, "633 nm": 11, "650 nm": 10}, "permittivity_at_633_nm": {"ε1": 3.9, "ε2": 0.07}, "interband_ε2": {"0.5 eV": 1.2, "0.75 eV": 0.27, "1 eV": 0.06, "1.25 eV": 0.01, "1.5 eV": 0.0, "2 eV": 0.0, "3 eV": 1.3, "5 eV": 0.67}, "colour_CIELAB": {"L*": 43, "a*": -1, "b*": -10, "C*": 10}, "sunlight_absorbed_by_an_opaque_piece_percent": 78, "daylight_through_a_10_nm_film_percent": 95, "absorption_of_a_small_sphere_in_water_um2_per_um3": {"400 to 700 nm": 1.2, "700 to 1350 nm": 4.1}, "mean_interband_ε2_from_800_to_2500_nm": 0.19}, "ground_state": {"method": "r²SCAN", "program": "dft", "energy_above_hull_meV_per_atom": 16, "magnetic_order": "ferromagnetic"}, "notes_on_the_results": {"notes": ["With the transitions between bands, the lowest plasmon lies at 1.11 eV, where the mean ε₁ rises through zero and ε₂, with the free electrons' part, is 0.42.", "Up to 8 eV, the mean ε₂ of the transitions between bands has local peaks of 3.6 at 3.3 eV, 1.5 at 4.4 eV, 5.8 at 6.1 eV and 7.3 at 7.6 eV. It is already over 1 at 0.3 eV, the lowest energy that is looked at, so no onset is given. But it falls under 1 higher up. Counting only energies below 5 eV, it stays there longest from 0.53 eV, and that stretch ends at 2.96 eV. It stays under 1 from the plasmon up to 2.96 eV, which is a clear window of 1.85 eV.", "Between 0.5 and 5 eV, a small sphere of it in water absorbs with its most prominent peak at 0.86 eV, where its cross-section for each volume is 93 μm² per μm³ and ε is −3.5 + 0.99i. The sphere's plasmon needs ε₁ near −3.5 and a small ε₂.", "The remaining notes are on the crystal's structure and ground state.", "The Ru ions lie on a symmetry axis and, by a rough count from the net moment, may have their d level partly filled. Uniform strains that split it led to no clearly lower state, but no run started from a Jahn–Teller distortion that alternates from ion to ion. So r²SCAN could have missed a gap that needs such a distortion, or an order of the orbitals or charges."]}, "run_times": {"this_property": ["r²SCAN single point with independent-particle optics (10 atoms, 1,024 k-points, 112 bands, k·p interpolation between the k-points, spin-polarised): 72 s on 4 vCPUs (Intel Xeon)."]}}